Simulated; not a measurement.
{"formula": "ZnFeF5·2H2O", "space_group": "Imma", "property": "magnetic ordering temperature, exchange couplings and magnons", "method": {"name": "r²SCAN+U (U = 2.5 eV on Fe) fit to collinear orders' energies, with a classical Monte Carlo", "program": "The DFT code and UppASD 6.0.2", "known_error": "On oxides and fluorides with a U it was mostly too low, and came within a quarter of the measured ordering temperature for 7 of 9 in our first test but only 1 of 11 in a second, where it gave 0.1 to 2 times the measured one, and it was far too high for a ferromagnetic iodide."}, "notes": ["The couplings are from the energies of collinear orders, with the relaxed crystal held. 15 runs were made, in cells of up to 52 atoms. The k-meshes have 24 to 45 points.", "The magnons are from linear spin-wave theory without anisotropy.", "The Curie–Weiss temperature is much rougher than an ordering temperature, and can have the wrong sign where couplings compete.", "A coupling's neighbours are the number of such pairs that an atom of its first site has, on average.", "With the same couplings, quantum spins S would have mean-field and Curie–Weiss temperatures (S + 1)/S times as large as these classical ones.", "With a U the couplings and magnons may still be too strong. Classical spins order too low, which can hide that in the temperature.", "The remaining notes are on the crystal's structure and ground state.", "A measured crystal that otherwise matches it is reported with a distortion to a lower symmetry, which the calculated one lacks.", "In our tests on five chlorides and bromides, the gap in r²SCAN with a U was up to 1.5 eV too narrow. We have tested no fluoride, whose gap may be several eV too narrow.", "r²SCAN+U can choose the wrong magnetic order, or give one to a crystal that really has none."], "caution": "Some of these results are doubtful; see the notes after them.", "structure": {"cell": {"a": 7.489, "b": 10.811, "c": 6.45}, "sites": [["Zn", "4a", 0, 0, 0], ["Fe", "4c", 0.25, 0.25, 0.25], ["O", "8h", 0, 0.0565, 0.7012], ["H", "16j", 0.1044, 0.0836, 0.6239], ["F", "4e", 0, 0.25, 0.3334], ["F", "16j", 0.2058, 0.1233, 0.0451]], "relaxed_in": "r²SCAN+U (U = 2.5 eV on Fe)", "starting_structure": "a measured one from the Crystallography Open Database"}, "values": {"neel_temperature_K": null, "mean_field_temperature_K": 168, "curie_weiss_temperature_K": -172, "model_keeps_the_order": true, "magnon_bandwidth_meV": 17, "fastest_magnon_speed_km_per_s": 9.7, "slowest_magnon_speed_km_per_s": 1.4, "mean_spins_with_what_they_induce_μB": {"Fe": 5.0}, "chief_couplings": [{"pair": "Fe–Fe", "distance_Å": 3.74, "neighbours": 2, "spins": "opposed", "J_meV": -21.3}, {"pair": "Fe–Fe", "distance_Å": 6.29, "neighbours": 4, "spins": "opposed", "J_meV": -0.31}, {"pair": "Fe–Fe", "distance_Å": 6.45, "neighbours": 2, "spins": "parallel", "J_meV": -0.01}, {"pair": "Fe–Fe", "distance_Å": 7.32, "neighbours": 8, "spins": "parallel", "J_meV": -0.01}, {"pair": "Fe–Fe", "distance_Å": 7.46, "neighbours": 4, "spins": "opposed", "J_meV": -0.01}, {"pair": "Fe–Fe", "distance_Å": 7.49, "neighbours": 2, "spins": "parallel", "J_meV": -0.18}]}, "measured": ["Measured on ZnFeF5(H2O)2 (phase not stated): Curie-Weiss temperature -182 K (powder, Curie-Weiss fit 200-300 K, magnetic susceptibility)."], "ground_state": {"method": "r²SCAN+U", "program": "dft", "energy_above_hull_meV_per_atom": 0, "magnetic_order": "antiferromagnetic"}, "notes_on_the_results": {"notes": ["They are fitted to E = −Σ J e·e over pairs of unit vectors, so a positive J favours parallel spins. There are 7 couplings, out to 7.5 Å, which take in those of longer bonds. The fit misses the energies by 0.00 meV per spin, where those energies span 44 meV per spin.", "All of one atom's couplings add up to: Fe +43.5 meV. In such a sum each counts as positive where it favours this order. In the model, parallel spins lie 44 meV per spin above this order, with the structure held.", "In the model this order is stable against every small turn, so no spiral, canting or other order lies lower.", "In a classical Monte Carlo (UppASD) it orders at 36 K, against 168 K in mean field. Its couplings of over a twentieth of the strongest join the spins only into chains. The Monte Carlo's figure then rests on what little holds the order together, and on the shape of the sample that was simulated, so it isn't given as a value. Whether and where the real crystal orders would also depend on quantum fluctuations and on the anisotropy, which is left out.", "The remaining notes are on the crystal's structure and ground state.", "The crystal's relaxation began in space group Imm2 with 26 atoms in the primitive cell, and ended within 0.03 Å of the higher symmetry of space group Imma."]}, "run_times": {"this_property": ["r²SCAN+U single point, 14 runs (spin-polarised): from 15 s (26 atoms, 45 k-points) to 39 s (52 atoms, 24 k-points) on 16 vCPUs (AMD EPYC), summing to 5.2 min.", "r²SCAN+U single point (26 atoms, 45 k-points, spin-polarised): 24 s on 4 vCPUs (AMD EPYC).", "UppASD, classical Heisenberg Monte Carlo temperature scan with the model's ground state and spin waves (2 spins and 22 couplings per cell, supercells of some thousands of spins): 17 s on 16 vCPUs (AMD EPYC).", "Together these used 89 vCPU-minutes."]}}